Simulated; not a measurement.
{"material": "amorphous WO₃", "defect": "Ti in place of W", "method": "These results are calculated by density functional theory, in the hybrid HSE06 unless a key names another functional. The film is modelled by 6 periodic cells, with no surface, which were chosen from 7 for a low energy and a wide gap. First the learned potential PET-MAD-S 1.6 quenched them from the melt at about 70 K/ps, with springs to keep hot anions from pairing. r²SCAN then aged each by keeping whichever of over 100 local disturbances lowered it, and r²SCAN+rVV10 relaxed it to zero stress. Plain r²SCAN then relaxed its atoms once more. Each site is a random W atom of a cell. The film only relaxes about the defect, and isn't melted or annealed with it, so an impurity that was there during growth may be bonded otherwise. Our plane-wave PAW DFT code relaxed each charge at fixed volume and spin, first in r²SCAN (500 eV) from distorted starts and from the neighbouring charges' structures, and then in HSE06 (450 eV) from the best of those, at Γ. Spin–orbit coupling and zero-point motion are left out. Charged cells have Kumagai and Oba's correction, and vertical levels that of Gake et al., both in our own code, with the film's dielectric constants from perturbation theory in r²SCAN, at Γ in one to three of its cells.", "known_error": "In our tests, mostly on vacancies, H and main-group guests in oxides and nitrides, a site's thermodynamic level in HSE06 moved by 0.05 eV in VASP at the same structures (root mean square), by 0.2 in a cell four times as large, and by 0.2 with 60% more starts, which moved a mean of six sites by 0.1. Most hardly moved, and a few by 1 eV or more. Those starts moved HSE06's vertical levels by 0.4 eV, and formation energies in both HSE06 and r²SCAN by 0.2, apart from two sites in Si₃N₄. Where we compared them, HSE06's gaps of such cells lay from about 1.5 eV under measured ones (SiO₂ and AlN) to about 1 over (Nb₂O₅), so whether a level near an edge is in a real film's gap isn't settled.", "check_against_measurements": "In HSE06, eleven vertical levels in amorphous oxides were 0.9 eV from measured absorption, photoemission and detrapping energies (root mean square), which misses our bar of 0.6, though an absorption also has the attraction that these leave out. The error in a change was 1.2 eV, against 2.1 for predicting none. HSE06's thermodynamic levels in two silicate glasses failed against redox potentials in melts: under 80% of pairs were in order, and changes were worse than predicting none. A melt compensates each charge and these cells don't, and the errors follow the defect's charge, by about 1 eV for each unit.", "warnings": [], "definitions": "A level is the Fermi level at which two relaxed charges are equal in energy, whatever barrier lies between them. A vertical level keeps the atoms of its first charge, and has no attraction between electron and hole. Each method's edges are its own highest filled and lowest empty levels of the same cell with nothing added. They can be tail states, and they and the film's own traps can lie on the miscoordinated atoms that a fast quench leaves. U is the level at which a charge gains an electron less that at which it loses one. It is given only at sites where every carrier is on or beside the defect, and the spin on the Ti changes in both steps with no bond between anions made or broken, so its mean needn't be the difference of the mean levels. A carrier counts as spread if under about half of it lies in a sphere of 15 atoms' volume. So small a cell can't hold a shallow, hydrogen-like state. A state with no unpaired electron is spin-restricted. Each method has its own state of each charge, which is the lowest that it found, except that one with a spread carrier has to be 0.7 eV lower to count, and one with a carrier trapped elsewhere 0.5 eV. Charges that weren't tried can be lower, as the film itself can trap further carriers. A bond is any contact within 0.45 Å of the covalent radii's sum that no third atom bridges at over 80°. Formation energies have the Fermi level at the method's own valence edge, and exchange atoms with ω-Ti and bcc W. They leave out what the glass itself gained, where undoing the defect shows a gain. If the Ti held all the change, its formal valence would be the charge plus 6. An atom's spin or share is that in its Voronoi cell.", "charges_tried": ["0", "−1", "−2", "−3", "−4"], "site": "1 of 6", "place_angstrom": [3.22, 7.78, 0.5], "bonds_of_the_W_that_was_there_in_r2scan": "O at 1.75, O at 1.84, O at 1.84, O at 1.87, O at 1.88 Å", "the_host_cells_atoms_by_number_of_bonds_in_r2scan": {"O": {"1": 15, "2": 64, "3": 2}, "W": {"4": 1, "5": 11, "6": 15}}, "structure_before_relaxing_made_from_the_r2scan_host": {"lattice_angstrom": [[7.698, -0.561, 0.898], [-0.561, 14.321, 0.004], [0.907, 0.011, 14.801]], "positions_angstrom": {"O1": [1.35, 9.5, 7.92], "O2": [3.73, 1.76, 2.95], "O3": [6.06, 6.35, 1.94], "O4": [3.58, 9.76, 12.14], "O5": [6.29, 10.19, 11.89], "O6": [10.1, 3.61, 9.81], "O7": [5.3, 1.0, 10.21], "O8": [7.81, 2.11, 10.06], "O9": [10.26, 9.09, 4.66], "O10": [-0.92, -0.09, 4.93], "O11": [8.85, 5.37, 15.01], "O12": [6.98, 7.35, 10.54], "O13": [1.47, 10.93, 5.85], "O14": [10.16, 1.88, 11.82], "O15": [6.04, 0.47, 13.98], "O16": [12.64, 7.96, 5.04], "O17": [3.41, 7.59, 2.33], "O18": [2.94, 11.73, 7.85], "O19": [9.33, 4.67, 7.25], "O20": [7.71, 2.51, 12.82], "O21": [6.68, 5.74, 7.9], "O22": [13.32, 10.51, 4.89], "O23": [8.38, 12.3, 5.19], "O24": [4.68, 11.65, 13.75], "O25": [2.79, 12.42, 12.19], "O26": [9.25, 10.91, 2.98], "O27": [7.54, -0.59, 10.08], "O28": [14.45, 11.84, 2.8], "O29": [15.32, 9.04, 5.65], "O30": [7.5, 1.92, 3.49], "O31": [13.77, 7.51, 7.34], "O32": [2.96, 8.09, 13.92], "O33": [8.05, 4.69, 2.91], "O34": [3.86, 0.63, 12.33], "O35": [0.86, 11.74, 9.44], "O36": [11.8, 11.4, 2.44], "O37": [4.53, 11.26, 10.05], "O38": [1.59, 0.71, 1.72], "O39": [5.66, 7.35, 14.58], "O40": [6.41, 5.96, 4.95], "O41": [5.16, 14.16, 3.34], "O42": [6.26, 4.53, 14.89], "O43": [10.97, 11.66, 4.98], "O44": [2.15, 10.61, 14.28], "O45": [1.21, 7.3, 3.85], "O46": [2.71, 8.28, 6.01], "O47": [2.48, 6.06, 0.59], "O48": [1.61, 8.01, 11.43], "O49": [3.02, 2.79, 6.29], "O50": [3.92, 9.3, 8.51], "O51": [3.57, -0.01, 6.26], "O52": [0.04, 13.15, 12.0], "O53": [5.75, 1.41, 7.74], "O54": [0.39, 8.53, 13.76], "O55": [9.5, 4.7, 12.18], "O56": [-0.97, 11.02, 7.58], "O57": [8.79, 0.45, 14.3], "O58": [4.68, 4.62, 6.33], "O59": [1.46, 1.26, 4.37], "O60": [5.32, 12.97, 8.17], "O61": [3.41, 4.15, 13.48], "O62": [2.15, 3.82, 3.98], "O63": [4.08, 6.82, 7.68], "O64": [5.48, 3.75, 3.25], "O65": [5.77, 1.68, 1.38], "O66": [7.61, 4.64, 10.55], "O67": [0.95, 3.47, 14.45], "O68": [15.32, 14.36, 8.68], "O69": [1.82, 7.13, 9.02], "O70": [3.18, 13.22, 14.75], "O71": [7.22, 6.05, 12.89], "O72": [12.82, 10.08, 7.37], "O73": [0.56, 13.01, 6.88], "O74": [9.86, 2.79, 2.2], "O75": [5.25, 1.82, 5.08], "O76": [3.35, 1.48, 8.54], "O77": [2.06, 13.84, 10.21], "O78": [3.59, 6.15, 4.65], "O79": [10.97, 9.08, 1.63], "O80": [5.22, 13.01, 11.88], "O81": [1.01, 10.56, 11.9], "W82": [2.88, 4.51, 5.45], "W83": [3.47, 1.08, 10.26], "W84": [5.54, 6.21, 6.75], "W85": [8.1, 6.28, 11.2], "W86": [1.76, 9.12, 12.82], "W87": [7.0, 0.78, 9.23], "W88": [1.99, 2.05, 2.68], "W89": [13.01, 11.81, 3.7], "W90": [4.63, 11.38, 8.18], "W91": [3.36, 11.4, 15.31], "W92": [4.3, 1.49, 6.63], "W93": [13.62, 8.93, 6.13], "W94": [6.47, 5.24, 3.3], "W95": [7.61, 1.66, 14.37], "W96": [0.75, 11.34, 7.63], "W97": [2.8, 7.82, 4.11], "W98": [1.26, 12.29, 11.23], "W99": [5.77, 1.7, 3.2], "W100": [4.83, 11.04, 11.89], "W101": [2.71, 8.23, 7.85], "W102": [7.18, 5.96, 14.72], "W103": [0.7, -0.03, 5.43], "W104": [4.22, 13.72, 13.23], "W105": [9.05, 3.36, 11.13], "W106": [2.44, 4.53, 14.81], "W107": [9.48, 10.79, 4.98], "Ti108": [3.22, 7.78, 0.5]}}, "gap_in_hse06_ev": 3.86, "gap_in_r2scan_ev": 2.8, "levels": [{"charges": "0/−1", "above_valence_edge_in_hse06_ev": 1.9, "below_conduction_edge_in_hse06_ev": 1.96, "above_valence_edge_in_r2scan_ev": 1.0, "notes_on_hse06": ["Here the spin changes on the atoms beside the Ti, and hardly on the Ti itself."]}, {"charges": "−1/−2", "above_valence_edge_in_hse06_ev": 1.01, "below_conduction_edge_in_hse06_ev": 2.84, "above_valence_edge_in_r2scan_ev": 0.3, "notes_on_hse06": ["Here the spin changes on the atoms beside the Ti, and hardly on the Ti itself."]}, {"charges": "−2/−3", "above_valence_edge_in_hse06_ev": 3.86, "below_conduction_edge_in_hse06_ev": 0.0, "above_valence_edge_in_r2scan_ev": 3.07, "notes_on_hse06": ["Here it lies above the conduction edge, so charge −3 is at best metastable.", "Here a carrier lies mainly on the film's atoms beyond the defect's first neighbours at charge −3, in a trap that the film has anyway or that the defect made."]}, {"charges": "−3/−4", "above_valence_edge_in_hse06_ev": 4.08, "below_conduction_edge_in_hse06_ev": -0.22, "above_valence_edge_in_r2scan_ev": 3.28, "notes_on_hse06": ["Here it lies above the conduction edge, so charge −4 is at best metastable.", "Here a carrier lies mainly on the film's atoms beyond the defect's first neighbours at charge −3 and −4, in a trap that the film has anyway or that the defect made."]}, {"charges": "0/−2", "above_valence_edge_in_hse06_ev": 1.46, "below_conduction_edge_in_hse06_ev": 2.4, "above_valence_edge_in_r2scan_ev": 0.65}], "vertical_levels": [{"from_charge": "−1", "to_charge": "−2", "above_valence_edge_in_hse06_ev": 2.94, "below_conduction_edge_in_hse06_ev": 0.91}], "states_in_hse06": [{"charge": "0", "unpaired_electrons": 0, "carriers": "on or beside the defect", "lowest_of_the_charges_tried_at_fermi_levels": "below 1.46 eV", "formation_energy_in_r2scan_ev": 0.67, "bonds_of_the_added_Ti": "O at 1.76, O at 1.78, O at 1.87, O at 1.94, O at 1.97 Å", "new_bonds_between_anions": ["O17–O47 at 1.44 Å"], "other_minima": [{"uncorrected_energy_over_this_in_hse06_ev": 0.87, "unpaired_electrons": 2, "carriers": "some trapped elsewhere in the film"}], "unpaired_electrons_tried_in_either_method": [0, 2], "starts": {"HSE06": 3, "r²SCAN": 19}, "largest_force_ev_per_angstrom": 0.02, "relaxed_positions_of_atoms_that_moved_over_0.15_angstrom": {"O3": [5.81, 6.39, 2.04], "O9": [10.07, 8.94, 4.58], "O11": [8.74, 5.64, 15.34], "O13": [1.34, 10.83, 5.79], "O16": [12.47, 7.91, 4.98], "O17": [2.3, 7.48, 2.18], "O18": [2.95, 11.57, 7.78], "O29": [15.18, 8.92, 5.54], "O30": [7.39, 2.07, 3.67], "O33": [7.93, 4.85, 2.99], "O38": [1.49, 0.91, 1.59], "O40": [6.22, 6.04, 4.93], "O43": [10.87, 11.52, 5.02], "O45": [0.9, 7.37, 4.58], "O46": [2.9, 8.2, 6.07], "O47": [2.61, 6.32, 1.38], "O56": [-0.93, 10.85, 7.62], "O58": [4.55, 4.76, 6.23], "O59": [1.49, 1.13, 4.28], "O60": [5.29, 12.88, 8.01], "O61": [3.45, 4.97, 13.98], "O62": [1.95, 3.7, 4.1], "O63": [4.11, 6.78, 7.85], "O65": [5.92, 1.74, 1.4], "O67": [1.09, 3.59, 14.34], "O74": [9.7, 3.0, 2.38], "O78": [3.31, 6.05, 4.35], "O79": [11.03, 9.22, 1.71], "W93": [13.5, 8.87, 6.02], "W94": [6.28, 5.28, 3.34], "W97": [2.51, 7.74, 4.29], "W102": [7.0, 6.07, 14.77], "W106": [2.19, 4.82, 15.08], "Ti108": [3.17, 7.95, 0.47]}}, {"charge": "−1", "unpaired_electrons": 1, "carriers": "on or beside the defect", "formation_energy_in_r2scan_ev": 1.66, "correction_included_in_hse06_ev": 0.12, "bonds_of_the_added_Ti": "O at 1.75, O at 1.82, O at 1.86, O at 1.89, O at 2.01 Å", "atoms_with_most_spin": [{"atom": "O47", "spin": 0.79, "from_the_added_atom_angstrom": 2.0, "bonds": "W at 1.95, Ti at 2.01 Å"}, {"atom": "O61", "spin": 0.22, "from_the_added_atom_angstrom": 3.9, "bonds": "W at 1.70 Å"}], "other_minima": [{"uncorrected_energy_over_this_in_hse06_ev": 0.11, "unpaired_electrons": 1}], "unpaired_electrons_tried_in_either_method": [1], "starts": {"HSE06": 4, "r²SCAN": 12}, "largest_force_ev_per_angstrom": 0.043, "relaxed_positions_of_atoms_that_moved_over_0.15_angstrom": {"O2": [3.73, 2.0, 2.98], "O11": [8.78, 5.47, 15.16], "O17": [2.95, 7.56, 2.33], "O33": [8.13, 4.82, 2.91], "O45": [1.06, 7.37, 4.22], "O47": [2.63, 5.97, 0.64], "O56": [-0.93, 10.87, 7.6], "O61": [3.34, 4.45, 13.6], "O74": [9.68, 2.8, 2.22], "W106": [2.25, 4.63, 14.89]}}, {"charge": "−2", "unpaired_electrons": 0, "lowest_of_the_charges_tried_at_fermi_levels": "above 1.46 eV", "formation_energy_in_r2scan_ev": 1.97, "correction_included_in_hse06_ev": 0.26, "bonds_of_the_added_Ti": "O at 1.74, O at 1.85, O at 1.86, O at 1.88, O at 2.00 Å", "unpaired_electrons_tried_in_either_method": [0, 2], "starts": {"HSE06": 2, "r²SCAN": 10}, "largest_force_ev_per_angstrom": 0.019, "relaxed_positions_of_atoms_that_moved_over_0.15_angstrom": {"O2": [3.6, 1.89, 3.01], "O17": [3.11, 7.56, 2.36], "O19": [9.22, 4.56, 7.28], "O28": [14.39, 11.95, 2.96], "O30": [7.4, 1.99, 3.65], "O38": [1.44, 0.75, 1.71], "O41": [4.93, 14.19, 3.39], "O45": [1.07, 7.35, 4.1], "O61": [3.23, 4.11, 13.43], "O67": [0.79, 3.5, 14.49], "O74": [9.71, 2.79, 2.19], "W88": [1.44, 2.16, 2.62], "W99": [5.32, 1.7, 3.12]}}, {"charge": "−3", "unpaired_electrons": 1, "carriers": "some trapped elsewhere in the film", "formation_energy_in_r2scan_ev": 5.04, "correction_included_in_hse06_ev": 0.6, "bonds_of_the_added_Ti": "O at 1.74, O at 1.83, O at 1.85, O at 1.89, O at 2.02 Å", "atoms_with_most_spin": [{"atom": "W88", "spin": 0.45, "from_the_added_atom_angstrom": 6.2, "bonds": "O at 1.67, O at 1.92, O at 2.01, O at 2.01, O at 2.02, O at 2.29 Å"}, {"atom": "W99", "spin": 0.31, "from_the_added_atom_angstrom": 6.9, "bonds": "O at 1.79, O at 1.89, O at 1.89, O at 1.96, O at 2.05, O at 2.06 Å"}], "other_minima": [{"uncorrected_energy_over_this_in_hse06_ev": 0.2, "unpaired_electrons": 1}], "unpaired_electrons_tried_in_either_method": [1], "starts": {"HSE06": 2, "r²SCAN": 7}, "largest_force_ev_per_angstrom": 0.015, "relaxed_positions_of_atoms_that_moved_over_0.15_angstrom": {"O2": [3.67, 2.05, 3.08], "O10": [-0.97, -0.03, 4.79], "O13": [1.28, 10.87, 5.84], "O17": [3.04, 7.53, 2.37], "O19": [9.23, 4.59, 7.35], "O23": [8.24, 12.21, 5.24], "O28": [14.38, 12.0, 2.97], "O29": [15.22, 8.95, 5.54], "O39": [5.71, 7.36, 14.75], "O41": [4.86, 14.17, 3.39], "O45": [1.05, 7.34, 4.17], "O47": [2.52, 5.99, 0.43], "O51": [3.68, 0.02, 6.37], "O60": [5.34, 12.9, 8.03], "O61": [3.23, 4.06, 13.39], "O62": [1.98, 3.84, 4.07], "O67": [0.78, 3.53, 14.45], "O74": [9.72, 2.81, 2.12], "O78": [3.46, 6.13, 4.74], "W88": [1.71, 2.09, 2.62], "W99": [5.53, 1.72, 3.12]}}, {"charge": "−4", "unpaired_electrons": 2, "carriers": "some trapped elsewhere in the film", "formation_energy_in_r2scan_ev": 8.32, "correction_included_in_hse06_ev": 0.97, "bonds_of_the_added_Ti": "O at 1.74, O at 1.84, O at 1.86, O at 1.89, O at 1.98 Å", "atoms_with_most_spin": [{"atom": "W107", "spin": 0.47, "from_the_added_atom_angstrom": 5.2, "bonds": "O at 1.71, O at 1.89, O at 1.93, O at 1.95, O at 1.98, O at 2.24 Å"}, {"atom": "W88", "spin": 0.44, "from_the_added_atom_angstrom": 6.2, "bonds": "O at 1.68, O at 1.93, O at 2.00, O at 2.00, O at 2.03, O at 2.28 Å"}, {"atom": "W99", "spin": 0.32, "from_the_added_atom_angstrom": 6.9, "bonds": "O at 1.79, O at 1.88, O at 1.89, O at 1.97, O at 2.05, O at 2.05 Å"}, {"atom": "W97", "spin": 0.14, "from_the_added_atom_angstrom": 3.6, "bonds": "O at 1.68, O at 1.82, O at 1.84, O at 1.97, O at 2.05, O at 2.29 Å"}], "other_minima": [{"uncorrected_energy_over_this_in_hse06_ev": 0.33, "unpaired_electrons": 0}], "unpaired_electrons_tried_in_either_method": [0, 2], "starts": {"HSE06": 4, "r²SCAN": 11}, "largest_force_ev_per_angstrom": 0.03, "relaxed_positions_of_atoms_that_moved_over_0.15_angstrom": {"O2": [3.66, 2.04, 3.07], "O10": [-1.01, -0.01, 4.81], "O13": [1.2, 10.85, 5.85], "O17": [3.12, 7.49, 2.36], "O18": [2.96, 11.61, 7.72], "O23": [8.2, 12.25, 5.22], "O28": [14.37, 12.0, 2.97], "O29": [15.23, 8.95, 5.51], "O39": [5.7, 7.35, 14.74], "O41": [4.86, 14.17, 3.37], "O45": [1.06, 7.32, 4.13], "O47": [2.5, 5.99, 0.41], "O61": [3.23, 4.04, 13.38], "O62": [1.97, 3.85, 4.06], "O67": [0.77, 3.52, 14.45], "O74": [9.71, 2.81, 2.12], "W88": [1.68, 2.1, 2.63], "W99": [5.51, 1.72, 3.11]}}]}